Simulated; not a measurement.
{"formula": "C12H12ClNO5", "space_group": "P2_1", "property": "electric field gradients and quadrupole couplings", "method": {"name": "r²SCAN+rVV10", "program": "dft", "known_error": "In our tests on 74 crystals, 83 quadrupole couplings of various elements lay typically 10% from the measured ones, and within 25% four times in five, though small ones can be far off."}, "notes": ["The gradients are for atoms at rest. Vzz is the tensor's principal value of largest size. A coupling is the size of eQVzz/h, for the isotope's tabulated quadrupole moment Q (Stone, IAEA, INDC(NDS)-0833, 2021). A site's number counts its element's sites in the structure's order.", "Our tests had no ²H, and no ¹⁴N in a molecule. Where water or a CH₃, NH₃ or NH₄ group turns, a measured coupling is an average, and can be far smaller.", "The remaining notes are on the crystal's structure and ground state.", "In a crystal of molecules, the gap in r²SCAN+rVV10 was typically 35 to 45% narrower than by G₀W₀ in our tests."], "caution": "Some of these results are doubtful; see the notes after them.", "structure": {"cell": {"a": 8.525, "b": 5.688, "c": 12.7, "beta": 104.7}, "sites": [["C", "2a", 0.0499, 0, 0.3222], ["C", "2a", 0.074, 0.2627, 0.1641], ["C", "2a", 0.1084, 0.0504, 0.2205], ["C", "2a", 0.1089, 0.2022, 0.4053], ["C", "2a", 0.1356, 0.4818, 0.7016], ["C", "2a", 0.1317, 0.3051, 0.0729], ["C", "2a", 0.2032, 0.8826, 0.1856], ["C", "2a", 0.2247, 0.1342, 0.0391], ["C", "2a", 0.2609, 0.9229, 0.0943], ["C", "2a", 0.3606, 0.361, 0.5149], ["C", "2a", 0.3892, 0.662, 0.7814], ["C", "2a", 0.4462, 0.8466, 0.7144], ["H", "2a", 0.0017, 0.3958, 0.1909], ["H", "2a", 0.0343, 0.7028, 0.3932], ["H", "2a", 0.1045, 0.4686, 0.0283], ["H", "2a", 0.2331, 0.7209, 0.231], ["H", "2a", 0.2935, 0.5243, 0.5168], ["H", "2a", 0.3346, 0.7925, 0.0669], ["H", "2a", 0.3369, 0.0426, 0.4382], ["H", "2a", 0.4036, 0.8095, 0.6276], ["H", "2a", 0.4032, 1.021, 0.7289], ["H", "2a", 0.4293, 0.4868, 0.7658], ["H", "2a", 0.4277, 0.7002, 0.8683], ["H", "2a", 0.4213, 0.3466, 0.2642], ["O", "2a", 0.0213, 0.3542, 0.4259], ["O", "2a", 0.1177, 0.7888, 0.369], ["O", "2a", 0.197, 0.3124, 0.6702], ["O", "2a", 0.2122, 0.6616, 0.7566], ["O", "2a", 0.4967, 0.8327, 0.439], ["N", "2a", 0.2728, 0.188, 0.4515], ["Cl", "2a", 0.297, 0.1861, 0.925]], "relaxed_in": "r²SCAN+rVV10", "starting_structure": "a measured one from the Crystallography Open Database"}, "values": {"sites": {"C1": {"Vzz_1e21_V_per_m2": 2.31, "asymmetry": 0.22}, "C2": {"Vzz_1e21_V_per_m2": 2.98, "asymmetry": 0.1}, "C3": {"Vzz_1e21_V_per_m2": 2.15, "asymmetry": 0.86}, "C4": {"Vzz_1e21_V_per_m2": 3.72, "asymmetry": 0.56}, "C5": {"Vzz_1e21_V_per_m2": 3.36, "asymmetry": 0.86}, "C6": {"Vzz_1e21_V_per_m2": 2.55, "asymmetry": 0.23}, "C7": {"Vzz_1e21_V_per_m2": 3.15, "asymmetry": 0.19}, "C8": {"Vzz_1e21_V_per_m2": -3.59, "asymmetry": 0.7}, "C9": {"Vzz_1e21_V_per_m2": 2.45, "asymmetry": 0.24}, "C10": {"Vzz_1e21_V_per_m2": 4.45, "asymmetry": 0.67}, "C11": {"Vzz_1e21_V_per_m2": 5.37, "asymmetry": 0.14}, "C12": {"Vzz_1e21_V_per_m2": 0.86, "asymmetry": 0.51}, "H1": {"Vzz_1e21_V_per_m2": 2.81, "asymmetry": 0.07, "isotope": "2H", "quadrupole_coupling_size_MHz": 0.194, "highest_NQR_line_MHz": 0.149}, "H2": {"Vzz_1e21_V_per_m2": 3.71, "asymmetry": 0.15, "isotope": "2H", "quadrupole_coupling_size_MHz": 0.256, "highest_NQR_line_MHz": 0.202}, "H3": {"Vzz_1e21_V_per_m2": 2.85, "asymmetry": 0.06, "isotope": "2H", "quadrupole_coupling_size_MHz": 0.197, "highest_NQR_line_MHz": 0.151}, "H4": {"Vzz_1e21_V_per_m2": 2.87, "asymmetry": 0.04, "isotope": "2H", "quadrupole_coupling_size_MHz": 0.199, "highest_NQR_line_MHz": 0.151}, "H5": {"Vzz_1e21_V_per_m2": 2.57, "asymmetry": 0.07, "isotope": "2H", "quadrupole_coupling_size_MHz": 0.178, "highest_NQR_line_MHz": 0.136}, "H6": {"Vzz_1e21_V_per_m2": 2.86, "asymmetry": 0.06, "isotope": "2H", "quadrupole_coupling_size_MHz": 0.198, "highest_NQR_line_MHz": 0.152}, "H7": {"Vzz_1e21_V_per_m2": 2.82, "asymmetry": 0.18, "isotope": "2H", "quadrupole_coupling_size_MHz": 0.195, "highest_NQR_line_MHz": 0.155}, "H8": {"Vzz_1e21_V_per_m2": 2.82, "asymmetry": 0.04, "isotope": "2H", "quadrupole_coupling_size_MHz": 0.195, "highest_NQR_line_MHz": 0.148}, "H9": {"Vzz_1e21_V_per_m2": 2.79, "asymmetry": 0.03, "isotope": "2H", "quadrupole_coupling_size_MHz": 0.193, "highest_NQR_line_MHz": 0.146}, "H10": {"Vzz_1e21_V_per_m2": 2.69, "asymmetry": 0.07, "isotope": "2H", "quadrupole_coupling_size_MHz": 0.186, "highest_NQR_line_MHz": 0.143}, "H11": {"Vzz_1e21_V_per_m2": 2.73, "asymmetry": 0.08, "isotope": "2H", "quadrupole_coupling_size_MHz": 0.189, "highest_NQR_line_MHz": 0.145}, "H12": {"Vzz_1e21_V_per_m2": 2.8, "asymmetry": 0.03, "isotope": "2H", "quadrupole_coupling_size_MHz": 0.194, "highest_NQR_line_MHz": 0.147}, "O1": {"Vzz_1e21_V_per_m2": -16.1, "asymmetry": 0.07, "isotope": "17O", "quadrupole_coupling_size_MHz": 9.94, "highest_NQR_line_MHz": 2.98}, "O2": {"Vzz_1e21_V_per_m2": 17.2, "asymmetry": 0.97, "isotope": "17O", "quadrupole_coupling_size_MHz": 10.6, "highest_NQR_line_MHz": 2.82}, "O3": {"Vzz_1e21_V_per_m2": -13.8, "asymmetry": 0.03, "isotope": "17O", "quadrupole_coupling_size_MHz": 8.52, "highest_NQR_line_MHz": 2.55}, "O4": {"Vzz_1e21_V_per_m2": 15.3, "asymmetry": 0.27, "isotope": "17O", "quadrupole_coupling_size_MHz": 9.46, "highest_NQR_line_MHz": 2.8}, "O5": {"Vzz_1e21_V_per_m2": -15.8, "asymmetry": 0.02, "isotope": "17O", "quadrupole_coupling_size_MHz": 9.81, "highest_NQR_line_MHz": 2.94}, "N": {"Vzz_1e21_V_per_m2": -5.35, "asymmetry": 0.51, "isotope": "14N", "quadrupole_coupling_size_MHz": 2.64, "highest_NQR_line_MHz": 2.32}, "Cl": {"Vzz_1e21_V_per_m2": 34.5, "asymmetry": 0.12, "Vzz_axis": "towards a neighbouring C", "isotope": "35Cl", "quadrupole_coupling_size_MHz": 68.2, "highest_NQR_line_MHz": 34.2}}}, "ground_state": {"method": "r²SCAN+rVV10", "program": "dft", "energy_above_hull_meV_per_atom": 249, "magnetic_order": "none"}, "notes_on_the_results": {"notes": ["Among the atoms of Cl, Vzz lies along 2 different directions.", "By Löwdin's projections, Cl's p orbital along the axis of Vzz holds 1.28 electrons, and the two across it 1.94 each on average. These counts move charge from anions to cations, so they compare only between sites with like neighbours, and to about 0.03 electron. In our tests such counts followed large changes of a gradient, but not always those of about 10%.", "Where the asymmetry is near 1, Vzz's sign and axis say little.", "The remaining notes are on the crystal's structure and ground state.", "Its volume ends 9% smaller than in the measured structure from which it began. The calculation leaves out thermal and zero-point expansion."]}, "run_times": {"this_property": ["r²SCAN+rVV10 single point with electric field gradients (62 atoms, 72 k-points): 24 s on 16 vCPUs (AMD EPYC).", "r²SCAN+rVV10 single point (62 atoms, 72 k-points): 43 s on 16 vCPUs (AMD EPYC).", "Together these used 18 vCPU-minutes."]}}